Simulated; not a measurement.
{"material": "amorphous Ba₀.₇Nb₀.₃O₁.₄₅ on GaN", "family": "amorphous insulators on GaN and silicon carbide", "design": {"channel": "GaN", "host": "Ba", "guest": "Nb", "share": 0.3, "nitrogen": 0}, "what": "one cell of amorphous Ba₀.₇Nb₀.₃O₁.₄₅", "formula": "Ba28Nb12O58", "method": "Quenched from the melt with the learned potential PET-MAD, which also gave the vibrations, and relaxed with its cell in r²SCAN (our DFT code). The gap with vibrations is from one snapshot, so its difference from the gap at rest is noisy. A gap is at Γ. It passes over one filled level for every 20 anions, and up to as many empty ones that are spread over fewer than ten atoms. Our DFT code is version 0.2.0, and VASP is version 6.6.1, in our patched build r10. PET-MAD gives forces in two ways, as the gradient of its energy and by a quicker direct prediction, which needn't agree with it. This cell was quenched with the gradient, and the glasses in the method's own check against measurements with the direct forces. The optical permittivity is from r²SCAN in VASP.", "check_against_measurements": {"summary": "Barriers for holes were compared with 18 photoemission values from three groups, mostly of simple oxides on GaN. A change of insulator within one group's values was 0.63 eV off, against 1.03 eV for predicting no change, but among the metal oxides alone it was hardly better than predicting no change. Barriers for electrons failed the same check (1.6 eV off, no better than no change), and oxynitrides, the interface's own dipole and the other properties are unchecked.", "properties": {"barrier for holes": {"bar": "missed, with an error in a change of 0.63 eV, where 0.5 was allowed and predicting no change gives 1.03", "least_change_taken_as_resolved": "0.65 eV"}}, "failed": {"barrier for electrons": "an error in a change of 1.63 eV, against a bar of 0.50 and 1.60 for predicting no change"}}, "known_limit": "Against 12 measured cases on GaN and SiC, ten of this method's conduction edges were within about 0.8 eV, as often high as low. MgO's was about 3 eV too low, and that of an oxide of Al and Ti 1.5 eV too high. So a change in the barrier for electrons between insulators was no better than predicting none.", "caveats": ["By our own rule, a cell is partly crystallised if its cations' strongest Bragg peak is over half a perfect crystal's. Glassy ones have 0.15 to 0.4 of it, and some lie between.", "The hybrid's gaps of these glasses can miss those of real films by about 2 eV either way. Silica's is 9.9 eV against a measured 8.9 (Afanas'ev and Stesmans, 2000), and MgO's barriers on GaN are 2.3 eV for holes and 0.1 for electrons, against a measured 1.2 and 2.8 (Supardan and colleagues, 2019)."], "quench_ps": 13.8, "partly_crystallised": false, "density_g_cm3": 4.724, "optical_permittivity_zz": 3.256, "gap_ev": {"r2scan": 3.27, "hse06": 4.131, "dielectric_dependent_pbe0": 5.319, "dielectric_dependent_pbe0_with_vibrations": 5.246}, "cations": {"Ba": {"anions_around": 5.964, "median_bond_angstrom": 2.728}, "Nb": {"anions_around": 4.25, "median_bond_angstrom": 1.854}}, "largest_force_left_ev_angstrom": 0.051, "structure_from_learned_potential": {"lattice_angstrom": [[12.864, 0.0, 0.0], [0.0, 12.864, 0.0], [0.0, 0.0, 12.864]], "sites_fractional": [["O", 0.7498, 0.7993, 0.1315], ["O", 0.3923, 0.8032, 0.3117], ["O", 0.1773, 0.9831, 0.7164], ["O", 0.5164, 0.0767, 0.3752], ["Ba", 0.737, 0.2744, 0.606], ["Nb", 0.0607, 0.8029, 0.2972], ["O", 0.5312, 0.6791, 0.5213], ["Ba", 0.8017, 0.8238, 0.7044], ["Ba", 0.116, 0.2595, 0.4237], ["O", 0.3795, 0.0196, 0.9613], ["O", 0.6796, 0.5163, 0.5146], ["Ba", 0.9921, 0.2948, 0.8953], ["O", 0.6344, 0.3416, 0.9425], ["O", 0.9331, 0.7141, 0.0336], ["O", 0.3709, 0.7094, 0.0196], ["Ba", 0.3164, 0.685, 0.4586], ["Nb", 0.7252, 0.4359, 0.8761], ["O", 0.0418, 0.9454, 0.293], ["Ba", 0.0068, 0.5924, 0.8937], ["Nb", 0.3413, 0.4487, 0.3445], ["O", 0.0716, 0.4386, 0.7663], ["O", 0.0038, 0.4307, 0.5473], ["Ba", 0.5117, 0.5043, 0.6452], ["O", 0.7307, 0.0804, 0.2584], ["Ba", 0.3614, 0.9162, 0.7344], ["Ba", 0.5211, 0.1849, 0.8026], ["Nb", 0.5163, 0.9652, 0.975], ["O", 0.4184, 0.4512, 0.4652], ["Ba", 0.483, 0.8918, 0.4567], ["O", 0.6036, 0.5665, 0.0664], ["O", 0.9912, 0.1255, 0.7831], ["Nb", 0.9457, 0.3539, 0.1652], ["Nb", 0.2998, 0.6638, 0.9032], ["Ba", 0.4211, 0.2234, 0.5233], ["Ba", 0.7258, 0.202, 0.0758], ["Ba", 0.1103, 0.7686, 0.6605], ["Nb", 0.8431, 0.8248, 0.0232], ["O", 0.0319, 0.1243, 0.5537], ["Ba", 0.4797, 0.414, 0.0578], ["O", 0.6658, 0.2454, 0.4238], ["O", 0.3427, 0.2109, 0.8762], ["Nb", 0.6251, 0.154, 0.3213], ["Ba", 0.5418, 0.7091, 0.2061], ["Ba", 0.1496, 0.5442, 0.1441], ["Ba", 0.3095, 0.8598, 0.1447], ["O", 0.8002, 0.3724, 0.19], ["O", 0.8072, 0.3624, 0.7822], ["O", 0.4325, 0.4925, 0.2404], ["O", 0.2183, 0.5273, 0.3452], ["O", 0.6076, 0.0754, 0.9725], ["O", 0.0214, 0.4187, 0.054], ["O", 0.8104, 0.0888, 0.6382], ["O", 0.2098, 0.5622, 0.9495], ["O", 0.9427, 0.6821, 0.7287], ["O", 0.9791, 0.4852, 0.2437], ["Ba", 0.584, 0.69, 0.9172], ["Ba", 0.8387, 0.5398, 0.6478], ["O", 0.1145, 0.7665, 0.4275], ["O", 0.241, 0.0529, 0.115], ["Ba", 0.3519, 0.1394, 0.2575], ["O", 0.569, 0.2421, 0.2219], ["O", 0.5185, 0.8823, 0.091], ["O", 0.6813, 0.6129, 0.3231], ["O", 0.2125, 0.3435, 0.5982], ["Nb", 0.1209, 0.4496, 0.6323], ["Nb", 0.6644, 0.6659, 0.4628], ["O", 0.0222, 0.262, 0.2487], ["O", 0.3132, 0.8423, 0.5625], ["O", 0.6649, 0.5388, 0.7921], ["O", 0.7788, 0.7036, 0.5466], ["O", 0.4062, 0.6182, 0.8162], ["O", 0.9208, 0.9473, 0.0321], ["O", 0.146, 0.1512, 0.949], ["O", 0.1452, 0.7475, 0.1946], ["O", 0.401, 0.1019, 0.669], ["O", 0.8252, 0.4983, 0.9554], ["Ba", 0.8029, 0.5841, 0.1476], ["Ba", 0.2178, 0.1745, 0.7246], ["O", 0.6512, 0.806, 0.3976], ["O", 0.966, 0.9235, 0.6748], ["O", 0.5579, 0.309, 0.6571], ["O", 0.3293, 0.2504, 0.0866], ["Ba", 0.038, 0.0895, 0.1413], ["O", 0.9161, 0.2357, 0.0671], ["Ba", 0.1752, 0.9751, 0.4997], ["Ba", 0.6351, 0.4256, 0.3319], ["Nb", 0.9504, 0.0676, 0.6582], ["Ba", 0.7936, 0.8907, 0.3035], ["O", 0.2143, 0.7687, 0.8454], ["O", 0.9332, 0.7378, 0.296], ["O", 0.2589, 0.1249, 0.4288], ["O", 0.7699, 0.8079, 0.9004], ["Ba", 0.0803, 0.96, 0.876], ["O", 0.5329, 0.8855, 0.8581], ["O", 0.168, 0.5807, 0.5955], ["Nb", 0.2849, 0.1488, 0.9972], ["Ba", 0.0139, 0.5737, 0.4076], ["O", 0.2995, 0.3149, 0.3263]]}, "structure_after_r2scan": {"lattice_angstrom": [[11.8, 0.259, -0.131], [0.259, 13.236, 0.22], [-0.131, 0.22, 13.263]], "sites_fractional": [["O", 0.7476, 0.7578, 0.0753], ["O", 0.4095, 0.8102, 0.3076], ["O", 0.1894, 0.9663, 0.7259], ["O", 0.4955, 0.0816, 0.3635], ["Ba", 0.735, 0.3011, 0.585], ["Nb", 0.0501, 0.8074, 0.3089], ["O", 0.5466, 0.6866, 0.5159], ["Ba", 0.8215, 0.7967, 0.6869], ["Ba", 0.0815, 0.2677, 0.4427], ["O", 0.3872, 0.0088, 0.9851], ["O", 0.6992, 0.5091, 0.5009], ["Ba", 0.9962, 0.2916, 0.9047], ["O", 0.6165, 0.3514, 0.9265], ["O", 0.9756, 0.6715, 0.0516], ["O", 0.3844, 0.7478, 0.0214], ["Ba", 0.3148, 0.7017, 0.4319], ["Nb", 0.7129, 0.4372, 0.8575], ["O", 0.014, 0.9446, 0.3039], ["Ba", 0.0256, 0.5849, 0.8843], ["Nb", 0.3158, 0.4604, 0.3444], ["O", 0.0916, 0.4283, 0.7702], ["O", 0.0274, 0.4469, 0.5528], ["Ba", 0.4909, 0.5139, 0.6228], ["O", 0.7255, 0.0904, 0.2493], ["Ba", 0.3925, 0.9135, 0.7261], ["Ba", 0.5541, 0.1857, 0.7906], ["Nb", 0.5421, 0.965, 0.9886], ["O", 0.4366, 0.5037, 0.4195], ["Ba", 0.4965, 0.8949, 0.4472], ["O", 0.5812, 0.5623, 0.0626], ["O", 0.9679, 0.1251, 0.7939], ["Nb", 0.9588, 0.3446, 0.1705], ["Nb", 0.3045, 0.684, 0.9223], ["Ba", 0.4124, 0.2115, 0.5273], ["Ba", 0.705, 0.2251, 0.0777], ["Ba", 0.1644, 0.7383, 0.6657], ["Nb", 0.8866, 0.7877, 0.0214], ["O", 0.9638, 0.1576, 0.5712], ["Ba", 0.4291, 0.4224, 0.0345], ["O", 0.6542, 0.2407, 0.4198], ["O", 0.3597, 0.1921, 0.8849], ["Nb", 0.6113, 0.1593, 0.316], ["Ba", 0.5414, 0.7069, 0.1919], ["Ba", 0.1365, 0.5665, 0.1541], ["Ba", 0.3156, 0.8844, 0.1512], ["O", 0.7975, 0.3631, 0.1923], ["O", 0.8067, 0.3612, 0.7766], ["O", 0.3507, 0.4732, 0.2097], ["O", 0.191, 0.5475, 0.3589], ["O", 0.6271, 0.0766, 0.9724], ["O", 0.0229, 0.4172, 0.0617], ["O", 0.7453, 0.1199, 0.6757], ["O", 0.2547, 0.561, 0.9732], ["O", 0.9731, 0.6644, 0.7094], ["O", 0.9815, 0.4627, 0.2548], ["Ba", 0.6043, 0.6849, 0.9172], ["Ba", 0.8517, 0.5285, 0.6477], ["O", 0.0911, 0.7656, 0.4414], ["O", 0.2389, 0.064, 0.1283], ["Ba", 0.3041, 0.1776, 0.2665], ["O", 0.5461, 0.2528, 0.2241], ["O", 0.5646, 0.9016, 0.1145], ["O", 0.6893, 0.6041, 0.3123], ["O", 0.2297, 0.3223, 0.6145], ["Nb", 0.1525, 0.441, 0.643], ["Nb", 0.6798, 0.6625, 0.446], ["O", 0.0513, 0.2483, 0.2464], ["O", 0.3165, 0.8452, 0.5562], ["O", 0.6483, 0.5406, 0.773], ["O", 0.8103, 0.6857, 0.5244], ["O", 0.4016, 0.6691, 0.817], ["O", 0.9408, 0.9068, 0.0689], ["O", 0.1434, 0.1363, 0.9437], ["O", 0.166, 0.7637, 0.2271], ["O", 0.4149, 0.0936, 0.6779], ["O", 0.8138, 0.5059, 0.9349], ["Ba", 0.7972, 0.5574, 0.1298], ["Ba", 0.2192, 0.1581, 0.7397], ["O", 0.6697, 0.7958, 0.3785], ["O", 0.9355, 0.9484, 0.6696], ["O", 0.5456, 0.3247, 0.6437], ["O", 0.3146, 0.2525, 0.078], ["Ba", 0.0231, 0.0779, 0.148], ["O", 0.9164, 0.2358, 0.0722], ["Ba", 0.1419, 0.9747, 0.5219], ["Ba", 0.6297, 0.4248, 0.3282], ["Nb", 0.8986, 0.0875, 0.6759], ["Ba", 0.7647, 0.8942, 0.2382], ["O", 0.1738, 0.7539, 0.8706], ["O", 0.9244, 0.7373, 0.2735], ["O", 0.2231, 0.125, 0.4499], ["O", 0.876, 0.7958, 0.8825], ["Ba", 0.0599, 0.9459, 0.8636], ["O", 0.5647, 0.8818, 0.8811], ["O", 0.2437, 0.5518, 0.6265], ["Nb", 0.2888, 0.1418, 0.0018], ["Ba", 0.9713, 0.5789, 0.4033], ["O", 0.2867, 0.33, 0.3832]]}, "run_times": ["r²SCAN and HSE06 on the channel's crystal in our DFT code (4 atoms): 11 s on 16 vCPUs (Intel Xeon).", "melt and quench of the insulator on the channel with PET-MAD, 10 runs (275 atoms): 850 to 1,820 s each on 16 vCPUs (AMD EPYC, Intel Xeon).", "r²SCAN relaxation of the stack in our DFT code, 10 runs (365 atoms): 582 to 1,491 s each on 16 vCPUs (Intel Xeon).", "melt, quench and vibrations of the glass with PET-MAD, on its energy's gradient, 6 runs (98 atoms): 3,150 to 3,207 s each on 4 vCPUs (AMD EPYC).", "r²SCAN relaxation of the glass in our DFT code, 6 runs (98 atoms): 204 to 1,724 s each on 16 vCPUs (AMD EPYC, Intel Xeon).", "levels of the glass in our DFT code, once with HSE06 and twice with dielectric-dependent PBE0, 6 runs (98 atoms): 315 to 593 s each on 16 vCPUs (AMD EPYC)."]}